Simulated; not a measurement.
{"formula": "CuCoAs2O7", "space_group": "P1", "property": "dielectric response", "method": {"name": "r²SCAN+U (U = 2.3 eV on Co) finite displacements for the vibrations and the Born charges, by forces and Berry phases, and HSE06 perturbation theory for the electronic permittivity, at 0 K, in its magnetic order", "program": "dft", "known_error": "In our tests of this method on magnetic insulators in which HSE06 gave a value, most of them with a U, the electronic permittivity was typically 5% from the measured one (12 crystals, whose mean errors reached 10%), and the static one typically 7% (15, many measured at room temperature, whose mean errors reached 21%)."}, "notes": ["Perturbation theory here doesn't take r²SCAN with spin, so the electronic permittivity is HSE06's, on the same structure.", "The indices and the reflectance, at normal incidence, hold well below the gap and above the vibrations, and the polarisability is by Clausius and Mossotti's relation. A single permittivity is a mean over directions, and the single index and the reflectance follow from the mean electronic permittivity. The principal indices are listed lowest first, and the birefringence is their spread.", "Tensors have x along a and y in the plane of a and b, and a Born tensor is that of the atom at its site's listed position, with a row for each direction of the field. An element's sites are numbered in the structure's order.", "The listed frequencies are harmonic, at Γ and transverse, with each degenerate set given once. Stability away from Γ wasn't calculated.", "The static permittivity is for a cell that keeps its shape, so it leaves out any part from a piezoelectric strain.", "The remaining notes are on the crystal's structure and ground state.", "r²SCAN binds monovalent Cu in oxides too weakly against divalent Cu and the metal, by about 0.1 eV for each Cu atom in our test against measurement. So it makes Cu₂O unstable against CuO and Cu, though the real one is stable.", "r²SCAN+U can choose the wrong magnetic order, or give one to a crystal that really has none."], "caution": "Some of these results are doubtful; see the notes after them.", "structure": {"cell": {"a": 4.807, "b": 5.418, "c": 5.405, "alpha": 103.19, "beta": 98.29, "gamma": 100.97}, "sites": [["Cu", "1a", 0, 0, 0], ["Co", "1a", 0.0714, 0.59, 0.3518], ["As", "1a", 0.4813, 0.4736, 0.8858], ["As", "1a", 0.6785, 0.0249, 0.4668], ["O", "1a", 0.259, 0.3424, 0.0609], ["O", "1a", 0.3346, 0.6129, 0.6798], ["O", "1a", 0.3526, 0.8834, 0.2835], ["O", "1a", 0.6282, 0.2144, 0.7563], ["O", "1a", 0.7917, 0.6816, 0.0722], ["O", "1a", 0.8652, 0.2112, 0.308], ["O", "1a", 0.8962, 0.861, 0.6084]], "relaxed_in": "r²SCAN+U (U = 2.3 eV on Co)", "starting_structure": "a calculated one from the Open Quantum Materials Database"}, "values": {"static_permittivity": 10.9, "electronic_permittivity": 3.54, "ionic_permittivity": 7.38, "refractive_index": 1.88, "principal_refractive_indices": [1.845, 1.889, 1.906], "birefringence": 0.061, "reflectance_below_the_gap": 0.093, "electronic_polarisability_Å3_per_formula_unit": 14.4, "static_permittivity_tensor": [[15.1, -1.51, -0.28], [-1.51, 8.52, 1.11], [-0.28, 1.11, 9.09]], "electronic_permittivity_tensor": [[3.45, 0.09, 0], [0.09, 3.57, -0.03], [0, -0.03, 3.58]], "born_charges_e": [{"site": "Cu", "mean": 2.27, "tensor": [[2.12, 0.29, 0.1], [0.28, 2.34, -0.19], [-0.05, -0.06, 2.36]]}, {"site": "Co", "mean": 2.46, "tensor": [[2.43, -0.12, 0.03], [-0.12, 2.57, -0.05], [0.14, 0.09, 2.38]]}, {"site": "As1", "mean": 4.05, "tensor": [[4.1, -0.14, -0.18], [0.41, 4.3, 0.21], [-0.3, 0.47, 3.76]]}, {"site": "As2", "mean": 3.94, "tensor": [[3.92, 0.32, -0.53], [0.06, 3.44, 0.57], [-0.07, -0.6, 4.46]]}, {"site": "O1", "mean": -1.77, "tensor": [[-1.87, -0.69, 0.5], [-0.8, -2.04, 0.31], [0.5, 0.15, -1.4]]}, {"site": "O2", "mean": -1.62, "tensor": [[-1.47, 0.3, -0.54], [0.18, -1.52, 0.48], [-0.47, 0.46, -1.87]]}, {"site": "O3", "mean": -1.78, "tensor": [[-2.13, -0.4, -0.44], [-0.42, -1.63, -0.22], [-0.41, -0.07, -1.58]]}, {"site": "O4", "mean": -2.07, "tensor": [[-1.95, 0.86, 0.92], [0.88, -1.92, -1.02], [0.89, -0.84, -2.33]]}, {"site": "O5", "mean": -1.9, "tensor": [[-1.78, -0.42, -0.43], [-0.72, -2.16, -0.34], [-0.43, -0.25, -1.76]]}, {"site": "O6", "mean": -1.81, "tensor": [[-1.71, -0.51, 0.63], [-0.3, -1.9, 0.16], [0.56, 0.4, -1.81]]}, {"site": "O7", "mean": -1.79, "tensor": [[-1.67, 0.51, -0.05], [0.55, -1.48, 0.1], [-0.35, 0.25, -2.21]]}], "infrared_active_frequencies_cm-1": [70, 109, 123, 139, 152, 169, 181, 195, 196, 253, 265, 288, 301, 327, 333, 340, 362, 380, 426, 428, 440, 496, 512, 740, 772, 788, 840, 854, 893, 950], "permittivity_that_each_adds": [1.83, 0.27, 0.18, 0.06, 0.99, 0.06, 0.24, 0.41, 0.33, 0.57, 0.01, 0.3, 0.15, 0.08, 0.05, 0.15, 0.02, 0.12, 0.09, 0.16, 0.31, 0.18, 0.05, 0.12, 0.25, 0.19, 0.03, 0.04, 0.09, 0.07], "other_optical_frequencies_cm-1": [], "highest_polar_longitudinal_frequency_cm-1": 989}, "ground_state": {"method": "r²SCAN+U", "program": "dft", "energy_above_hull_meV_per_atom": 34, "magnetic_order": "antiferromagnetic"}, "notes_on_the_results": {"notes": ["Of the 7.38 that the ions add to the mean permittivity, 1.83 comes from the vibration at 70 cm⁻¹ (kinetic energy 64% Cu and 24% O) and 0.99 from that at 152 cm⁻¹ (50% Co, 32% O and 11% As). The polar vibrations' mean frequency, weighted by what each adds and taken over inverse squares, is 120 cm⁻¹.", "The lowest optical vibration's kinetic energy is 64% Cu and 24% O, and the highest one's 86% O and 14% As.", "Where the gap without exact exchange is narrow or closed, as it is here, HSE06's electronic permittivity can be far off.", "For comparison, the crystal was relaxed again and calculated wholly in PBEsol, with a U of 3.32 eV on Co and 7 eV on Cu. Its volume there is 0.5% smaller. Its gap on the k-mesh is then 1.02 eV. That gives a mean electronic permittivity of 4.72 and a static one of 13.2, with the lowest vibration at 64 cm⁻¹. That relaxation, and any run in PBEsol with phonons or Berry phases, count in this record's times, but not in its values.", "The remaining notes are on the crystal's structure and ground state.", "The crystal's relaxation moved far from the starting structure.", "The crystal has moments on Cu, which has no U, and in our tests on such compounds the gap in r²SCAN+U was typically a third of HSE06's."]}, "run_times": {"this_property": ["r²SCAN+U finite-difference Γ-point phonons with their ground state (22 atoms, 100 k-points, spin-polarised): 31 min on 16 vCPUs (AMD EPYC).", "r²SCAN+U single point with Berry-phase polarisation, 67 runs (22 atoms, 196 k-points, spin-polarised): 46 s to 2.0 min each on 16 vCPUs (AMD EPYC), summing to 1.7 h.", "HSE06 single point (22 atoms, 40 k-points, spin-polarised): 18 min on 16 vCPUs (AMD EPYC).", "HSE06 DFPT permittivity and Born charges with their ground state (22 atoms, 40 k-points, further k-points of its own for the field's response, spin-polarised): 15 min on 32 vCPUs (AMD EPYC).", "PBEsol+U single point, 4 runs (22 atoms, spin-polarised): from 17 s (24 k-points, light settings) to 38 s (40 k-points) on 4 vCPUs (AMD EPYC), summing to 1.8 min.", "PBEsol+U single point (22 atoms, 168 k-points, spin-polarised): 39 s on 16 vCPUs (AMD EPYC).", "PBEsol+U search for the lowest filling of the orbitals, 2 runs (22 atoms, 12 k-points, spin-polarised, light settings): 17 s to 2.8 min each on 4 vCPUs (AMD EPYC).", "PBEsol+U relaxation (22 atoms, 40 k-points, spin-polarised, 8 steps): 51 s on 16 vCPUs (AMD EPYC).", "PBEsol+U single point with band energies, 3 runs (22 atoms, 168 k-points, spin-polarised): from 38 s (bands at 15 k-points) to 62 s (bands at 139 k-points) on 16 vCPUs (AMD EPYC), summing to 2.3 min.", "PBEsol+U DFPT Γ-point phonons, permittivity and Born charges with their ground state (22 atoms, 100 k-points, 400-point k-mesh for the field's response in a reduced basis, spin-polarised): 81 min on 32 vCPUs (Intel Xeon).", "Together these used 93 vCPU-hours."]}}